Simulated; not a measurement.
{"formula": "Ca5Sb3", "space_group": "P6_3/mcm", "property": "shifts of the vibrations at Γ with pressure", "method": {"name": "harmonic modes at Γ, from force constants by displacements in r²SCAN+rVV10, in cells with 2% less and more volume, with the shape and atoms relaxed, in the same magnetic order", "program": "The DFT code, with our own scripts for the modes and their slopes", "known_error": "In our only test on a metal, Sb, the slope was nearly twice the measured one, while in 14 insulators without moments, half of 62 measured slopes, all under 10 cm⁻¹ per GPa, were met within 0.4."}, "notes": ["A Grüneisen parameter is −d ln ν/d ln V, and a slope is that times the frequency over the bulk modulus, both at zero pressure and 0 K.", "Under 50 cm⁻¹ neither a Grüneisen parameter nor a slope counts as a value, since a small error in the forces can change them much.", "In our tests, two codes' Grüneisen parameters differed by up to 0.15 for lines above 170 cm⁻¹, and mostly by up to 0.4 for those from 90 to 150, and none under 90 was compared. For a line near 90 cm⁻¹ that pressure softens fast, they were −5.9 and −4.4.", "In our tests on 20 non-magnetic metals in r²SCAN, 1.5 times the k-points along each axis changed the highest line's Grüneisen parameter by 3% or less in 18, and by 10 and 14% in the other two.", "The k-points can move a metal's low modes far: in our tests a denser mesh raised one by half in one metal, and made a large imaginary one real in another.", "The values leave out spin–orbit coupling.", "The remaining notes are on the crystal's structure and ground state.", "A real form can lie above another if it is made at high pressure or temperature. DFT can also misrank two forms, as r²SCAN puts rutile above anatase, and hcp Co above bcc."], "caution": "Some of these results are doubtful; see the notes after them.", "structure": {"cell": {"a": 9.012, "c": 6.939}, "sites": [["Ca", "4d", "1/3", "2/3", 0], ["Ca", "6g", 0.2519, 0, 0.25], ["Sb", "6g", 0.6114, 0, 0.25]], "relaxed_in": "r²SCAN+rVV10", "starting_structure": "a measured one from the Crystallography Open Database"}, "values": {"highest_mode_slope_cm-1_per_GPa": 8.0, "highest_mode_gruneisen_parameter": 1.23, "least_gruneisen_parameter_of_modes_from_50_cm-1": 0.5, "modes": [{"frequency_cm-1": 49, "symmetry": "E1g", "allowed_in": "Raman", "gruneisen_parameter": null, "slope_cm-1_per_GPa": null, "kinetic_energy_and_motion": "Ca 82%, Sb 18%; stretches Ca–Sb"}, {"frequency_cm-1": 56, "symmetry": "A2u", "allowed_in": "infrared", "gruneisen_parameter": 6.3, "slope_cm-1_per_GPa": 9.1, "kinetic_energy_and_motion": "Ca 77%, Sb 23%; stretches Ca–Sb"}, {"frequency_cm-1": 63, "symmetry": "E2u", "allowed_in": "neither Raman nor infrared", "gruneisen_parameter": 3.5, "slope_cm-1_per_GPa": 5.7, "kinetic_energy_and_motion": "Sb 93%"}, {"frequency_cm-1": 86, "symmetry": "E1g", "allowed_in": "Raman", "gruneisen_parameter": 0.5, "slope_cm-1_per_GPa": 1.1, "kinetic_energy_and_motion": "Sb 67%, Ca 33%"}, {"frequency_cm-1": 88, "symmetry": "E2g", "allowed_in": "Raman", "gruneisen_parameter": 1.1, "slope_cm-1_per_GPa": 2.5, "kinetic_energy_and_motion": "Sb 78%, Ca 22%"}, {"frequency_cm-1": 92, "symmetry": "B1u", "allowed_in": "neither Raman nor infrared", "gruneisen_parameter": 0.8, "slope_cm-1_per_GPa": 1.9, "kinetic_energy_and_motion": "Sb 82%, Ca 18%"}, {"frequency_cm-1": 93, "symmetry": "A2g", "allowed_in": "neither Raman nor infrared", "gruneisen_parameter": 1.0, "slope_cm-1_per_GPa": 2.5, "kinetic_energy_and_motion": "Sb 90%"}, {"frequency_cm-1": 99, "symmetry": "B2g", "allowed_in": "neither Raman nor infrared", "gruneisen_parameter": 1.5, "slope_cm-1_per_GPa": 3.9, "kinetic_energy_and_motion": "Sb 99%"}, {"frequency_cm-1": 100, "symmetry": "E2u", "allowed_in": "neither Raman nor infrared", "gruneisen_parameter": 2.6, "slope_cm-1_per_GPa": 6.7, "kinetic_energy_and_motion": "Ca 93%"}, {"frequency_cm-1": 111, "symmetry": "E2g", "allowed_in": "Raman", "gruneisen_parameter": 0.9, "slope_cm-1_per_GPa": 2.7, "kinetic_energy_and_motion": "Ca 52%, Sb 48%"}, {"frequency_cm-1": 116, "symmetry": "E1u", "allowed_in": "infrared", "gruneisen_parameter": 0.8, "slope_cm-1_per_GPa": 2.5, "kinetic_energy_and_motion": "Sb 93%"}, {"frequency_cm-1": 116, "symmetry": "A1g", "allowed_in": "Raman", "gruneisen_parameter": 0.7, "slope_cm-1_per_GPa": 2.1, "kinetic_energy_and_motion": "Sb 92%"}, {"frequency_cm-1": 121, "symmetry": "B2u", "allowed_in": "neither Raman nor infrared", "gruneisen_parameter": 0.9, "slope_cm-1_per_GPa": 2.9, "kinetic_energy_and_motion": "Sb 91%"}, {"frequency_cm-1": 122, "symmetry": "B2g", "allowed_in": "neither Raman nor infrared", "gruneisen_parameter": 2.7, "slope_cm-1_per_GPa": 8.4, "kinetic_energy_and_motion": "Ca 99%"}, {"frequency_cm-1": 127, "symmetry": "E2g", "allowed_in": "Raman", "gruneisen_parameter": 1.5, "slope_cm-1_per_GPa": 5.0, "kinetic_energy_and_motion": "Sb 55%, Ca 45%"}, {"frequency_cm-1": 136, "symmetry": "B1g", "allowed_in": "neither Raman nor infrared", "gruneisen_parameter": 1.6, "slope_cm-1_per_GPa": 5.8, "kinetic_energy_and_motion": "Ca 100%"}, {"frequency_cm-1": 146, "symmetry": "E2u", "allowed_in": "neither Raman nor infrared", "gruneisen_parameter": 1.6, "slope_cm-1_per_GPa": 6.1, "kinetic_energy_and_motion": "Ca 100%; stretches Ca–Sb"}, {"frequency_cm-1": 147, "symmetry": "A2u", "allowed_in": "infrared", "gruneisen_parameter": 1.5, "slope_cm-1_per_GPa": 5.9, "kinetic_energy_and_motion": "Ca 88%; stretches Ca–Sb"}, {"frequency_cm-1": 149, "symmetry": "E1g", "allowed_in": "Raman", "gruneisen_parameter": 1.9, "slope_cm-1_per_GPa": 7.2, "kinetic_energy_and_motion": "Ca 85%; stretches Ca–Sb"}, {"frequency_cm-1": 151, "symmetry": "E1u", "allowed_in": "infrared", "gruneisen_parameter": 1.0, "slope_cm-1_per_GPa": 3.8, "kinetic_energy_and_motion": "Ca 81%, Sb 19%"}, {"frequency_cm-1": 166, "symmetry": "E1u", "allowed_in": "infrared", "gruneisen_parameter": 1.8, "slope_cm-1_per_GPa": 7.8, "kinetic_energy_and_motion": "Ca 86%; stretches Ca–Sb"}, {"frequency_cm-1": 168, "symmetry": "B1u", "allowed_in": "neither Raman nor infrared", "gruneisen_parameter": 1.2, "slope_cm-1_per_GPa": 5.1, "kinetic_energy_and_motion": "Ca 83%, Sb 17%"}, {"frequency_cm-1": 178, "symmetry": "E2g", "allowed_in": "Raman", "gruneisen_parameter": 1.24, "slope_cm-1_per_GPa": 5.7, "kinetic_energy_and_motion": "Ca 87%; stretches Ca–Sb"}, {"frequency_cm-1": 182, "symmetry": "A1g", "allowed_in": "Raman", "gruneisen_parameter": 0.96, "slope_cm-1_per_GPa": 4.5, "kinetic_energy_and_motion": "Ca 92%"}, {"frequency_cm-1": 200, "symmetry": "A2g", "allowed_in": "neither Raman nor infrared", "gruneisen_parameter": 1.37, "slope_cm-1_per_GPa": 7.1, "kinetic_energy_and_motion": "Ca 95%"}, {"frequency_cm-1": 213, "symmetry": "B2u", "allowed_in": "neither Raman nor infrared", "gruneisen_parameter": 1.36, "slope_cm-1_per_GPa": 7.5, "kinetic_energy_and_motion": "Ca 91%; stretches Ca–Sb"}, {"frequency_cm-1": 225, "symmetry": "E1u", "allowed_in": "infrared", "gruneisen_parameter": 1.17, "slope_cm-1_per_GPa": 6.8, "kinetic_energy_and_motion": "Ca 91%; stretches Ca–Sb"}, {"frequency_cm-1": 237, "symmetry": "E2g", "allowed_in": "Raman", "gruneisen_parameter": 1.1, "slope_cm-1_per_GPa": 6.8, "kinetic_energy_and_motion": "Ca 94%; stretches Ca–Sb"}, {"frequency_cm-1": 237, "symmetry": "A2g", "allowed_in": "neither Raman nor infrared", "gruneisen_parameter": 1.52, "slope_cm-1_per_GPa": 9.3, "kinetic_energy_and_motion": "Ca 95%; stretches Ca–Sb"}, {"frequency_cm-1": 249, "symmetry": "B1u", "allowed_in": "neither Raman nor infrared", "gruneisen_parameter": 1.23, "slope_cm-1_per_GPa": 8.0, "kinetic_energy_and_motion": "Ca 100%"}], "bulk_modulus_GPa": 39, "percent_change_of_axes_for_1_percent_of_volume": {"a": 0.22, "c": 0.55}}, "ground_state": {"method": "r²SCAN+rVV10", "program": "dft", "energy_above_hull_meV_per_atom": 9, "magnetic_order": "ferromagnetic", "kind_of_order_is_decided_in_this_method": false}, "notes_on_the_results": {"notes": ["If it's really a metal, free electrons largely hide the infrared lines.", "A separate calculation of its harmonic spectrum, by frozen waves, found no imaginary mode at its own wavevectors.", "The remaining notes are on the crystal's structure and ground state.", "The crystal lies 9 meV per atom above another structure of this formula, one from the Materials Project in space group Pnma.", "The magnetic order is undecided, since a rougher run with opposed spins, which are slight within the atomic spheres, ended near or below parallel spins and wasn't followed up. DFT often gives a metal weak moments that the real one lacks, so this one's may not be real.", "The ground state's bands, in r²SCAN+rVV10, touch or overlap only slightly, and that functional can close a real gap."]}, "run_times": {"this_property": ["r²SCAN+rVV10 relaxation in a fixed cell, 5 runs (16 atoms, 252 k-points, spin-polarised): from 23 s (2 steps) to 51 s (3 steps) on 16 vCPUs (AMD EPYC), summing to 2.7 min.", "r²SCAN+rVV10 finite-difference Γ-point phonons with their ground state, 3 runs (16 atoms, 252 k-points, spin-polarised): 14 to 17 min each on 16 vCPUs (AMD EPYC), summing to 47 min.", "Together these used 13 vCPU-hours."]}}